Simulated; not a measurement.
{"formula": "ScF3", "space_group": "Pm-3m", "property": "point defect", "of": {"defect": "Ce on Sc's site"}, "method": {"name": "HSE06 supercell at one k-point, with the atoms held where r²SCAN left them after a search in PBEsol, and corrected for its size", "program": "VASP 6.6.1, with our DFT code for the band gap and the permittivities, and pydefect 0.10.1 for the correction", "known_error": "Levels of a 4f shell weren't checked against measurement, but in r²SCAN Eu's lay 1.1 and 2.9 eV nearer the valence band, in two crystals, than an empirical model of spectra puts them."}, "notes": ["Charges from +1 to −1 were calculated, in a supercell of 48 atoms whose images lie 9.9 Å apart. There, at one mean-value k-point, away from Γ, VASP relaxed ten defect structures with PBEsol, and then, with r²SCAN, the best at each charge that the defect held. A relaxation stops, often at its first step in the second functional, once it is predicted to gain under 4 meV more in the first or 8 meV in the second, and that gain is counted. One that runs out of steps may have up to 50 meV left. The size correction (after Kumagai and Oba) uses a static permittivity of 7.4.", "Only the nearest neighbours are listed, so longer bonds may be left out.", "The remaining notes are on the crystal's structure and ground state.", "The gap of a halide in r²SCAN is typically 25 to 35% too narrow, by our tests."], "caution": "Some of these results are doubtful; see the notes after them.", "structure": {"cell": {"a": 4.03}, "sites": [["Sc", "1a", 0, 0, 0], ["F", "3d", 0.5, 0, 0]], "relaxed_in": "r²SCAN", "starting_structure": "a calculated one from the Materials Project"}, "values": {"host_band_gap_eV": 8.8, "stable_charges": [1, 0], "transition_levels": [{"charges": "+1/0", "above_valence_band_eV": 4.52, "below_conduction_band_eV": 4.28}]}, "ground_state": {"method": "r²SCAN", "program": "our DFT code", "energy_above_hull_meV_per_atom": 0, "magnetic_order": "none"}, "notes_on_the_results": {"notes": ["VASP then ran HSE06 on three of the defect's structures and on the perfect cell, with the atoms held. Those are the states that were stable in r²SCAN or might become so, with any other spin that lay lowest in PBEsol but that neither of the two could hold, and the hybrid hasn't tested any other charge. The valence-band top is the perfect cell's highest level, moved by r²SCAN's step from its k-point to the true top, and the gap of 8.8 eV is HSE06's by our DFT code.", "As the Fermi level rises through the gap, the defect's charge goes from +1 to 0. (+1/0) lies 4.52 eV above the valence-band top and 4.28 eV below the conduction-band bottom. No negative state was found to be stable in the gap.", "Counting from the valence-band top, the study from r²SCAN's energies, in the same gap, has (+1/0) at 4.87 eV.", "At a charge of +1, it has 6 F at 2.13 Å, where Sc had 6 F at 2.02 Å. At a charge of 0, with one unpaired electron and 98% of the atoms' spin on one Ce, it has 6 F at 2.23 Å, where Sc had 6 F at 2.02 Å.", "In HSE06 some of the charge is in a band at a charge of −1, so that state is left out.", "Where Ce has a partly filled d or f shell, its levels are less sure, since its structures and spins come from semilocal functionals, and a hybrid too can misplace such a shell. Spin–orbit coupling is left out, though it is strong in the f shell of Ce. At a charge of −1 the extra electrons spread widely from each of the search's usual starting structures that settled in PBEsol, whose conduction band lies too low. So three distorted starting structures were relaxed again at a k-point where that band lies 0.07 eV higher. None gave a settled structure with those electrons localised in the gap. A DX centre isn't ruled out.", "HSE06 often makes so wide a gap too narrow, by a few tenths of an eV or, in the widest, by over 2 eV, so levels may lie further from one edge or both than is given, and one just inside the true gap may be missed.", "The remaining notes are on the crystal's structure and ground state.", "The crystal's relaxation began in space group R32 with 4 atoms in the primitive cell, and ended within 0.03 Å of the higher symmetry of space group Pm-3m."]}, "run_times": {"this_property": ["Our DFT code, r²SCAN single point (4 atoms, 128 k-points): 5 s on 4 vCPUs (AMD EPYC).", "Our DFT code, HSE06 single point with band energies (4 atoms, 5×5×5 k-mesh, bands at 1 k-point): 17 s on 16 vCPUs (AMD EPYC).", "Our DFT code, r²SCAN single point with band energies (4 atoms, 7×7×7 k-mesh, bands at 4 k-points): 3 s on 4 vCPUs (AMD EPYC).", "Our DFT code, r²SCAN DFPT Γ-point phonons, permittivity and Born charges with their ground state (4 atoms, 128 k-points, further k-points of its own for the field's response): 9 s on 4 vCPUs (AMD EPYC).", "pydefect, finite-size charge corrections, 13 runs: 2 to 3 s each on 4 vCPUs (AMD EPYC), summing to 35 s.", "Its runs, timed or not, include those on the perfect crystal, and the semilocal search for the defect's structures."]}}